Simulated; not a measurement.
{"formula": "Ti2Ni3Cu2", "space_group": "C2/m", "property": "electric field gradients and quadrupole couplings", "method": {"name": "r²SCAN", "program": "our DFT code", "known_error": "In our tests on 74 crystals, 83 quadrupole couplings of various elements lay typically 10% from the measured ones, and within 25% four times in five, though small ones can be far off."}, "notes": ["The gradients are for atoms at rest. Vzz is the tensor's principal value of largest size. A coupling is the size of eQVzz/h, for the isotope's tabulated quadrupole moment Q (Stone, IAEA, INDC(NDS)-0833, 2021). A site's number counts its element's sites in the structure's order."], "caution": "Some of these results are doubtful; see the notes after them.", "structure": {"cell": {"a": 8.216, "b": 3.551, "c": 5.853, "beta": 96.76}, "sites": [["Ti", "4i", 0.4214, 0, 0.2587], ["Ni", "2a", 0, 0, 0], ["Ni", "4i", 0.2878, 0, 0.8595], ["Cu", "4i", 0.1423, 0, 0.4269]], "relaxed_in": "r²SCAN", "starting_structure": "a calculated one from the Alexandria database"}, "values": {"sites": {"Ti": {"Vzz_1e21_V_per_m2": 0.7, "asymmetry": 0.57, "isotope": "49Ti", "quadrupole_coupling_size_MHz": 4.21, "highest_NQR_line_MHz": 0.871}, "Ni1": {"Vzz_1e21_V_per_m2": -6.48, "asymmetry": 0.32, "isotope": "61Ni", "quadrupole_coupling_size_MHz": 25.4, "highest_NQR_line_MHz": 12.9}, "Ni2": {"Vzz_1e21_V_per_m2": 0.76, "asymmetry": 0.35, "isotope": "61Ni", "quadrupole_coupling_size_MHz": 2.96, "highest_NQR_line_MHz": 1.51}, "Cu": {"Vzz_1e21_V_per_m2": 1.17, "asymmetry": 0.73, "Vzz_axis": "along b", "isotope": "63Cu", "quadrupole_coupling_size_MHz": 6.21, "highest_NQR_line_MHz": 3.37}}}, "ground_state": {"method": "r²SCAN", "program": "our DFT code", "energy_above_hull_meV_per_atom": 19, "magnetic_order": "none"}, "notes_on_the_results": {"notes": ["By Löwdin's projections, Cu's d orbitals hold 9.67 electrons, and dxy + dx²−y² − (dxz + dyz)/2 − dz² is +0.01, with z along the axis of Vzz. These counts move charge from anions to cations, so they compare only between sites with like neighbours, and to about 0.03 electron. A positive imbalance makes Vzz more positive, but uneven p orbitals, which aren't counted, often outweigh it.", "The gradient at Ni1 and Ni2 is less sure than the known error says. In our repeats of gradients over 0.3 × 10²¹ V/m² that passed our other checks, our DFT code's and VASP's sizes differed by over a quarter at 17 of 48 sites of Ni and 12 of 44 of Ir, against 4% of all others.", "At Ti, Ni1 and Ni2, a coarser mesh of k-points may change the gradient by up to a quarter, or by 0.04 × 10²¹ V/m² where it is small."]}, "run_times": {"this_property": ["Our DFT code, r²SCAN single point with electric field gradients, 2 runs (7 atoms): 27 s (2,304 k-points) and 54 s (4,732 k-points) on 16 vCPUs (AMD EPYC).", "Our DFT code, r²SCAN single point (7 atoms, 1,080 k-points): 18 s on 16 vCPUs (AMD EPYC).", "Together these used 26 vCPU-minutes."]}}